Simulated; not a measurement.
{"formula": "Ca2Y3Mg2", "space_group": "Cmmm", "property": "magnetic moments under pressure", "method": {"name": "r²SCAN, from cells of slightly less and more volume with the shape and atoms relaxed, at 0 K", "program": "dft", "known_error": "In our tests of r²SCAN on three strongly magnetic metals, the net moment's fall with pressure was within 12% of the measured one in two of them, but three times too small in YFe₂, and in 29 crystals whose d ln m/d ln V was 1 or more, another meta-GGA found no magnetic order in half, and typically differed by a factor of two in the rest."}, "caution": "Some of these results are doubtful; see the notes after them.", "structure": {"cell": {"a": 3.841, "b": 32.317, "c": 3.721}, "sites": [["Ca", "4i", 0, 0.1987, 0], ["Y", "2c", 0.5, 0, 0.5], ["Y", "4i", 0, 0.0738, 0], ["Mg", "4j", 0, 0.3668, 0.5]], "relaxed_in": "r²SCAN", "starting_structure": "a calculated one from the Alexandria database"}, "values": {"log_moment_slope_with_log_volume": null, "hydrostatic_bulk_modulus_GPa": 27.7}, "ground_state": {"method": "r²SCAN", "program": "dft", "energy_above_hull_meV_per_atom": 78, "magnetic_order": "ferromagnetic", "kind_of_order_is_decided_in_this_method": false}, "notes_on_the_results": {"notes": ["With 0.5% less and more volume (steps of 0.005 in ln V), and the shape and atoms relaxed, in the same magnetic order, the pressure changes by +0.139 and −0.138 GPa, which is a bulk modulus of 27.7 GPa. Each 1% of volume changes a by 0.45%, b by 0.04% and c by 0.52%.", "The usual steps of 2%, with a looser tolerance on the forces, were set aside, since a cell's spin density had fallen by over half, or doubled. That may be the crystal's own response, in which case these results hold only for small changes of volume, or it may be numerical, as where a run ends in a higher electronic state.", "Its elastic constants didn't settle whether the structure is mechanically stable, and these results are for it with its symmetry kept.", "The three cells that give the values were all relaxed in the DFT code. The run times, inputs and messages also cover those of the larger steps.", "The remaining notes are on the crystal's structure and ground state.", "The magnetic order is undecided, since the lowest states are too close to rank with confidence. DFT often gives a metal weak moments that the real one lacks, so this one's may not be real."]}, "run_times": {"this_property": ["r²SCAN relaxation in a fixed cell, 7 runs (7 atoms, 400 k-points, spin-polarised): from 41 s to 87 s (both of those: 3 steps) on 16 vCPUs, summing to 6.8 min.", "r²SCAN relaxation in a fixed cell, 5 runs (7 atoms, 400 k-points, spin-polarised): from 76 s (1 step) to 5.3 min (3 steps) on 4 vCPUs (Intel Xeon), summing to 16 min.", "Together these used 2.9 vCPU-hours."]}}